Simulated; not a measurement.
{"formula": "CaPd2F8", "space_group": "C2/m", "property": "refractive index and optical absorption", "method": {"name": "r²SCAN by independent particles, moved to HSE06's gap, without excitons, local fields, phonons or spin–orbit coupling", "program": "our DFT code", "known_error": "We have no test on magnets, and in our tests on 54 other crystals with direct gaps over 1.2 eV, it missed the refractive index measured below the gap by 3% on average."}, "notes": ["The onsets share the error of HSE06's gap. In our one test on a magnet of a 4d or 5d metal HSE06's gap was about 2 eV wider than the measured one, and in 44 magnetic insulators of 3d metals it missed by 0.7 eV on average.", "The remaining notes are on the crystal's structure and ground state.", "r²SCAN can choose the wrong magnetic order, or give one to a crystal that really has none."], "caution": "Some of these results are doubtful; see the notes after them.", "values": {"refractive_index_at_long_wavelengths": 1.86, "electronic_permittivity": 3.51, "refractive_index_at_589_nm": 2.0, "refractive_index_at_589_nm_by_polarisation": {"perpendicular to the bc plane": 1.75, "along b": 1.78, "along c": 2.47}, "birefringence_at_long_wavelengths": 0.436, "birefringence_at_589_nm": 0.727, "abbe_number": 6.7, "onset_of_direct_absorption_at_1_per_μm_eV": 3.26, "onset_above_band_gap_eV": 0.03, "onset_of_direct_absorption_at_10_per_μm_eV": 3.26, "direct_absorption_at_589_nm_per_μm": 0, "efficiency_of_an_ideal_solar_cell_0.5_μm_thick_by_direct_absorption_percent": 2.5}, "structure": {"cell": {"a": 9.705, "b": 7.202, "c": 4.492, "beta": 93.79}, "sites": [["Ca", "2a", 0, 0, 0], ["Pd", "4i", 0.3821, 0, 0.7421], ["F", "4i", 0.1842, 0, 0.7299], ["F", "4i", 0.4102, 0, 0.2445], ["F", "8j", 0.1148, 0.2323, 0.2528]], "relaxed_in": "r²SCAN", "starting_structure": "a calculated one from the Alexandria database"}, "ground_state": {"method": "r²SCAN", "program": "our DFT code", "energy_above_hull_meV_per_atom": 69, "magnetic_order": "antiferromagnetic"}, "repeats": [{"of": "an absorption spectrum", "report": ["Optical spectrum by independent particles, in VASP with r²SCAN, on the structure that r²SCAN relaxed in our DFT code, without excitons, local fields, phonons or spin–orbit coupling. It takes from our DFT code what the highest bands add to ε₁. VASP's own direct gap at our DFT code's k-point is 1.49 eV, against 1.48 in our DFT code. VASP's spectrum is moved to the first run's gaps in HSE06, which weren't repeated here.", "It gives: photon energy at which absorption reaches 1 per μm, 3.26 eV; height of the onset of absorption above the band gap, 0.03 eV; absorption coefficient at 589 nm, 0.00 per μm; refractive index at 589 nm, 1.99; electronic permittivity by independent particles, 3.51; Abbe number, 7.2; long-wave birefringence by independent particles, 0.420; limiting solar efficiency of a film 500 nm thick, 2.5%.", "What follows moves so much on a coarser k-mesh that VASP's result doesn't count as converged, and so it is set aside: spread of the onset of absorption between polarisations, none (0.49 eV on the coarser); birefringence at 589 nm, 0.693 (0.685 on the coarser).", "Its Kane energy, 0.47 eV, doesn't describe the edge, since other k-points absorb strongly just above the gap.", "A run of VASP's spectrum on a denser k-mesh didn't finish."]}], "notes_on_the_results": {"notes": ["Every transition is moved up by 1.78 eV, which makes the least direct gap 3.26 eV, as in HSE06. The band gap in HSE06 is 3.24 eV, and without phonons nothing is absorbed between the two.", "The transition across r²SCAN's least direct gap is weak: its Kane energy 2|p|²/m is 0.47 eV, as a mean over polarisations. The first transition at that point whose mean Kane energy is 1 eV or more lies 0.10 eV higher. But absorption is strong just above that gap, so the transition across the least direct gap doesn't describe the edge.", "Some polarisation reaches 1 per μm at 3.26 eV, and each has done so by 3.90 eV. But they don't all reach it at once until 4.15 eV.", "Up to 10 eV, the mean ε₂, smoothed, has peaks of 11 at 3.4 eV, 1.3 at 4.3 eV and 5.5 at 7.3 eV.", "The mean indices, the absorption, its onsets and the efficiency are from n and k averaged over the three principal polarisations, whose permittivities are the eigenvalues of the complex tensor. The electronic permittivity is the mean of those eigenvalues in the static limit, and so needn't be the mean index squared.", "The shift exceeds the gap that it corrects, so the strength of the absorption near the edge is uncertain. Where that absorption is strong, the index is uncertain too, even at long wavelengths. In a magnet one shift for all transitions is crude, and those within an ion's own shell, which colour many such crystals, are missing.", "The remaining notes are on the crystal's structure and ground state.", "Without a U, the gap in r²SCAN of a compound with moments on an open d shell can be several times too narrow."]}, "run_times": {"this_property": ["Our DFT code, HSE06 single point with band energies (22 atoms, 3×3×3 k-mesh, bands at 11 k-points, spin-polarised): 78 s on 16 vCPUs (AMD EPYC).", "Our DFT code, r²SCAN single point with independent-particle optics, 2 runs (22 atoms, 120 k-points, spin-polarised): 31 s (1 k-point for the optics, 59 empty bands) and 13 min (97 empty bands) on 16 vCPUs (AMD EPYC).", "Together these used 4.0 vCPU-hours."]}}